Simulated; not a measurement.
{"formula": "Re2O5(SO4)2", "space_group": "Pba2", "property": "spin–orbit splittings at the band edges", "method": {"name": "r²SCAN with spin–orbit coupling", "program": "dft", "known_error": "In our tests on 11 semiconductors with no atom heavier than tellurium, r²SCAN's split-off energies were typically 5% under the measured ones (in Carrier and Wei, arXiv:cond-mat/0403409), while its gaps are usually too narrow, and its spin splittings have had only one test against measurement (Sakano et al., arXiv:1205.3005)."}, "notes": ["The bands, and so the gap, were made self-consistent with spin–orbit coupling, with no atom moved.", "Coordinates of k are in the reciprocal axes of the conventional cell.", "The remaining notes are on the crystal's structure and ground state.", "The gap in r²SCAN+rVV10 is typically 20 to 30% too narrow, by our tests.", "With spin–orbit coupling a gap in r²SCAN+rVV10 is usually too narrow, so it needn't be nearer the real one than the gap without."], "structure": {"cell": {"a": 8.336, "b": 9.63, "c": 5.871}, "sites": [["Re", "4c", 0.1794, 0.1073, 0], ["S", "4c", 0.1358, 0.8244, 0.3337], ["O", "2a", 0, 0, 0.9217], ["O", "4c", 0.0375, 0.1463, 0.3068], ["O", "4c", 0.1101, 0.258, 0.8959], ["O", "4c", 0.159, 0.6868, 0.1973], ["O", "4c", 0.1808, 0.8062, 0.5639], ["O", "4c", 0.1929, 0.5506, 0.7995], ["O", "4c", 0.2328, 0.9294, 0.2096]], "relaxed_in": "r²SCAN+rVV10", "starting_structure": "a measured one from the Crystallography Open Database"}, "values": {"r²SCAN_gap_without_the_coupling_eV": 2.86, "r²SCAN_gap_with_the_coupling_eV": 2.71, "valence_top_at": "near k = (0.33, 0, 0)", "conduction_bottom_at": "near k = (0, 0.17, 0.5)", "valence_spin_splitting_meV": 6, "valence_spin_splitting_coefficient_α_eV_Å": "under 0.05", "conduction_spin_splitting_meV": 63, "conduction_spin_splitting_coefficient_α_eV_Å": 0.34}, "ground_state": {"method": "r²SCAN+rVV10", "program": "dft", "energy_above_hull_meV_per_atom": 0, "magnetic_order": "none"}, "notes_on_the_results": {"notes": ["Without the coupling, neither edge is a threefold level that lies clear of the other bands, so no split-off energy is given.", "Spins at the valence edge: the band's two branches lie 6.0 meV apart. The edge lies 0.126 Å⁻¹ from the zone-boundary point k = (0.5, 0, 0), where time reversal makes them meet, and 3.5 meV higher than the band there. Near that point they have no splitting that is linear in k, or one with a coefficient under 0.05 eV Å. The fit gives about 0.044, which is too small to be resolved here.", "Spins at the conduction edge: the band's two branches lie 63 meV apart. The edge lies 0.109 Å⁻¹ from the zone-boundary point k = (0, 0, 0.5), where time reversal makes them meet, and 22 meV lower than the band there. Near that point they part by 2αk, with a linear coefficient α of 0.34 eV Å along [0 1 0], 0.09 along [1 0 0], and next to nothing at right angles to both. The spins keep mostly to one axis, along [1 0 0]. Their component along it makes up 99% of their squared length, with each direction of k weighted by its splitting squared. But the spin–orbit field that splits the branches keeps less to one axis than the spins do, since they follow it more fully along some axes than along others. The field's share, which is the largest α² over the sum of α² along α's three principal axes, is 93%, and counts as the overall share. Rashba's pattern makes up 38% of the spins' squared length, with the same weights."]}, "run_times": {"this_property": ["r²SCAN single point (34 atoms, 24 k-points): 25 s on 4 vCPUs (AMD EPYC).", "r²SCAN single point (34 atoms, 90 k-points): 21 s on 16 vCPUs (AMD EPYC).", "r²SCAN single point with band energies, 2 runs (34 atoms, 24 k-points): 20 s (bands at 21 k-points) and 31 s (bands at 58 k-points) on 16 vCPUs (AMD EPYC).", "r²SCAN single point with band energies (34 atoms, 24 k-points, bands at 7 k-points): 35 s on 4 vCPUs (AMD EPYC).", "r²SCAN+SOC single point with band energies (34 atoms, 24 k-points, with a search for the band edges over many further k-points): 2.3 min on 16 vCPUs (AMD EPYC).", "Together these used 60 vCPU-minutes."]}}